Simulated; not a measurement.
{"formula": "Ca(HF2)F", "space_group": "Cmce", "property": "orbital make-up of the electronic states", "method": {"name": "r²SCAN, with Löwdin's projections of the states", "program": "our DFT code", "known_error": "In our tests on 61 crystals, our DFT code and VASP agreed within 0.05 eV on a centre and 1 point on a share nine times in ten, but another choice of orbitals often changes a share by 10 to 60% of itself, and typically moves a centre by 0.1 eV, or by 0.3 for an early metal's d and 0.7 for a metal's p."}, "notes": ["Our DFT code projects the states on free atoms' orbitals, made orthogonal by Löwdin's method, and our own script averages over energy, so counts and shares are approximate.", "A shell's centre is the mean energy of the middle 80% of its filled states, over all its element's atoms, and its marks are the means around their 10% and 90% points. Its count includes its share of the bonds, so a formally empty shell has one too.", "What a shell has below the lowest energy that is counted, as in the 2s bands of N, O and F, is left out, so its count can be short.", "Energies are from the valence-band top, and states are counted down to −12 eV. A shell may have gaps between its marks, so its centre is a mean and needn't be a level. Weight in a distant band can pull a mark far out, and the centre too.", "The shares of the highest filled and the lowest empty state are means over any states that are degenerate with them. Those within 0.3 eV can differ, since a flatter band nearby can outweigh that state.", "The empty d shell of Ca is projected on for the shares, and not for the counts.", "The d shell of Ca is wide enough to take in part of the neighbours' states, so its weight in the filled states can be too high.", "The remaining notes are on the crystal's structure and ground state.", "The gap of a halide in r²SCAN is typically 25 to 35% too narrow, by our tests."], "caution": "Some of these results are doubtful; see the notes after them.", "structure": {"cell": {"a": 7.407, "b": 8.372, "c": 6.835}, "sites": [["Ca", "8f", 0, 0.1808, 0.141], ["H", "8d", 0.3238, 0, 0], ["F", "8f", 0, 0.0932, 0.8276], ["F", "16g", 0.1791, 0.1238, 0.4323]], "relaxed_in": "r²SCAN", "starting_structure": "a calculated one from the Alexandria database"}, "values": {"filled_shells": {"H 1s": {"electrons_per_atom": 0.3, "centre_eV": -5.66, "lower_mark_eV": -5.9, "upper_mark_eV": -5.1}, "F 2p": {"electrons_per_atom": 5.7, "centre_eV": -1.41, "lower_mark_eV": -4.0, "upper_mark_eV": -0.2}}, "shares_within_0.3_eV_of_the_valence_band_top_percent": {"F 2p": 98, "Ca 3d": 1, "the rest": 1}, "shares_within_0.3_eV_of_the_conduction_band_bottom_percent": {"H 1s": 8, "Ca 3d": 7, "F 2p": 2, "the rest": 84}, "shares_of_the_highest_filled_state_percent": {"F 2p": 99}, "shares_of_the_lowest_empty_state_percent": {"H 1s": 7, "Ca 3d": 5, "F 2p": 1, "the rest": 87}}, "ground_state": {"method": "r²SCAN", "program": "our DFT code", "energy_above_hull_meV_per_atom": 20, "magnetic_order": "none"}, "notes_on_the_results": {"notes": ["The rest of the states lies in shells that aren't named, such as most elements' outer s, or in no orbital, as between the atoms. At the conduction-band bottom it is so large that the named shells are a poor description. Most metals' empty p shells aren't projected on, so their neighbours' counts and shares take in part of that weight.", "The remaining notes are on the crystal's structure and ground state.", "The crystal's relaxation moved far from the starting structure.", "The crystal's relaxation began in space group P2_1/c with 20 atoms in the primitive cell, and ended within 0.03 Å of the higher symmetry of space group Cmce."]}, "run_times": {"this_property": ["Our DFT code, r²SCAN single point with density of states, 2 runs (20 atoms, 100 k-points, 800-point k-mesh for the density of states): 37 to 61 s each on 16 vCPUs (Intel Xeon).", "Of these, the runs added for the analysis of the shells (methods run: r²SCAN) used 16 vCPU-minutes.", "Of these, the runs added for the analysis of the band edges (methods run: r²SCAN) used 9.9 vCPU-minutes.", "A calculation may also rest on runs that weren't added for it."]}}